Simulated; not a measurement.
{"material": "amorphous Si₇₅B₂₅ oxynitride with 47% N", "nominal_atomic_percent": {"B": 9.93, "N": 28.34, "O": 31.95, "Si": 29.78}, "how_its_cells_were_made": "The learned potential PET-MAD-S 1.6 cooled 6 melts of about 98 atoms (starting temperature 4100 to 4500 K) at 110 to 120 K/ps, with its pressure corrected to DFT's, to 45% of their starting temperature, and then to 300 K in a few ps. VASP, in r²SCAN+rVV10 without spin, then relaxed each glass's atoms and volume at 0 K. Springs kept the hot anions from pairing. So fast a quench leaves more disorder than a real glass has, and the composition may really crystallise or unmix.", "caution": "Some of these results are doubtful; see the notes after them.", "cell": "Number 1 of 6. One cell's values scatter about the glass's.", "atoms_in_the_cell": {"B": 10, "N": 28, "O": 31, "Si": 29}, "structure": {"method": "A learned potential's quench, last relaxed in r²SCAN+rVV10 by our DFT code.", "cubic_cell_side_angstrom": 10.824, "positions_angstrom": {"B": [[6.42, 10.54, 7.45], [6.85, 4.22, 0.63], [9.15, 4.93, 4.82], [1.45, 1.29, 6.72], [0.32, 0.09, 8.62], [8.94, 3.44, 3.01], [3.11, 9.43, 1.13], [10.31, 5.75, 6.07], [5.17, 6.93, 0.39], [0.52, 0.99, 4.28]], "N": [[6.78, 9.5, 6.47], [7.84, 4.74, 0.03], [4.61, 6.7, 10.09], [5.79, 2.83, 3.85], [7.9, 1.43, 10.75], [0.34, 7.43, 9.84], [2.92, 1.65, 6.57], [2.78, 8.01, 8.39], [9.03, 3.23, 8.74], [10.22, 5.89, 4.59], [7.26, 10.73, 8.55], [8.22, 4.21, 4.0], [8.76, 2.04, 2.79], [10.29, 10.81, 4.36], [9.09, 8.46, 8.09], [0.85, 1.71, 5.45], [9.84, 0.22, 9.18], [10.61, 4.78, 10.65], [10.23, 2.12, 0.34], [3.9, 4.93, 2.77], [9.26, 4.76, 6.27], [7.37, 0.28, 4.25], [1.22, 9.82, 8.68], [1.56, 3.61, 1.69], [0.35, 6.37, 7.09], [4.94, 0.19, 4.8], [1.8, 6.1, 3.23], [3.84, 2.23, 1.93]], "O": [[2.74, 3.07, 4.09], [3.18, 10.78, 1.0], [7.45, 2.86, 6.21], [1.19, 1.24, 3.05], [6.01, 4.99, 5.46], [2.03, 5.97, 0.59], [0.76, 1.14, 7.84], [2.89, 6.03, 5.67], [1.59, 4.04, 6.39], [2.85, 5.45, 8.23], [9.04, 10.65, 1.95], [5.74, 0.56, 2.22], [5.7, 7.16, 1.58], [7.0, 4.77, 7.83], [5.07, 6.61, 7.44], [3.3, 9.86, 6.53], [10.59, 6.75, 1.75], [4.33, 7.21, 4.02], [9.13, 5.96, 8.84], [6.21, 8.77, 3.68], [7.77, 9.58, 10.54], [5.84, 3.76, 1.28], [0.9, 9.2, 6.16], [5.33, 0.49, 10.6], [5.28, 0.49, 7.4], [0.33, 8.3, 3.79], [9.9, 4.07, 2.29], [2.29, 8.71, 0.32], [7.45, 6.95, 6.4], [9.15, 8.65, 5.42], [3.89, 8.86, 2.09]], "Si": [[0.44, 6.29, 0.31], [2.27, 2.4, 2.64], [6.85, 3.69, 4.9], [9.12, 4.67, 9.81], [6.32, 9.9, 4.87], [8.87, 0.44, 3.49], [2.17, 2.81, 5.54], [8.63, 9.79, 9.1], [0.24, 6.74, 3.33], [1.92, 5.55, 6.91], [2.35, 5.12, 1.94], [4.83, 3.51, 2.56], [4.53, 0.84, 1.18], [10.6, 9.24, 4.97], [2.09, 9.19, 7.31], [1.68, 8.5, 9.66], [6.34, 5.86, 6.83], [3.89, 6.69, 8.58], [10.21, 7.09, 8.44], [9.27, 1.81, 9.71], [10.81, 3.57, 1.01], [8.11, 8.4, 6.63], [5.05, 8.03, 2.85], [8.98, 1.31, 1.25], [3.25, 6.03, 4.08], [6.88, 0.17, 10.22], [5.95, 1.12, 3.75], [4.1, 0.43, 6.29], [8.25, 3.82, 7.3]]}}, "density": {"method": "The volume that VASP's r²SCAN+rVV10 gave after the learned potential's quench.", "known_error": "It was 4% from the measured density (root mean square) in 45 oxide glasses and dense films.", "g_per_cm3": 2.37}, "thermal_conductivity": {"method": "Calculated by the harmonic theory of Allen and Feldman, in r²SCAN+rVV10 without spin, by our plane-wave PAW DFT code. That relaxed the cell's atoms again at its volume, to 0.003 eV/Å, and found its force constants by perturbation theory, at 500 eV and Γ. They were interpolated to 4×4×4 wavevectors, with the long-ranged forces of the Born charges. A mode's diffusivity sums its couplings to the others by the heat flux, and we gave that sum's delta function a Gaussian's standard deviation of 1.8 meV, which is four spacings of the lower half of the modes. The modes have Bose–Einstein statistics, and the structure is frozen at every temperature. Anharmonicity, the long free paths of sound waves, any electrons' heat and a film's interfaces are left out.", "known_error": "It usually reads low, and it failed its check on films. For about 55 bulk oxide glasses at room temperature, it gave a median 0.8 of the measured value, and 0.65 to 1.1 for eight in ten. About a quarter of those were measured as diffusivities, which we multiplied by our own heat capacities. For 19 oxide and nitride films the median was 0.8 too, but that range was 0.5 to 1.6, and it predicted the changes between one laboratory's films no better than assuming none. In–Zn and In–Ga–Zn oxides read 0.45 to 0.75, and no oxide of Hf or Zr could be checked. Other temperatures are nearly unchecked, and the cold values can be much lower still, as Si₃N₄'s was at 100 K.", "at_300_k_w_per_m_k": 0.952, "along_x_y_and_z_at_300_k_w_per_m_k": [0.921, 0.866, 1.07], "by_temperature_w_per_m_k": {"100 K": 0.391, "150 K": 0.591, "200 K": 0.744, "250 K": 0.861, "300 K": 0.952, "400 K": 1.08, "500 K": 1.16, "600 K": 1.21}}, "dielectric_response": {"method": "Perturbation theory in r²SCAN+rVV10 by our DFT code, on a shifted 2×2×2 mesh, with the ions' part from the harmonic modes at Γ. One soft mode can dominate that part in a cell.", "known_error": "These weren't themselves checked against measurements. In 356 oxide cells both constants were a median 2% above those of a method in VASP, whose static constant erred by about 25% against measured oxides. That one was 1.6 to 1.8 times too high for five of nine films with much La or Zr, and only 0.4 to 0.6 of the four highest measured constants, those of Nb₂O₅, SrTa₂O₆, LaLuO₃ and a bismuth borate.", "electronic_dielectric_constant": 2.79, "static_dielectric_constant": 4.93, "mean_born_charges_e": {"B": 2.02, "N": -2.09, "O": -1.77, "Si": 3.21}}, "notes_on_the_results": {"caution": ["In this cell, as last relaxed in r²SCAN+rVV10 by our DFT code, boron has only two neighbours within 2 Å at 2 of 10 sites. The learned potential's fast quench often leaves such atoms, which a real glass needn't have. In r²SCAN+rVV10, cells with them typically have a harmonic mode at 1,800 to 2,100 cm⁻¹, which cells without them lack."]}, "run_times": ["r²SCAN+rVV10 relaxation, perturbation theory with a field and Allen–Feldman sums in our DFT code (98 atoms): 362 s on 16 vCPUs (AMD EPYC)."]}